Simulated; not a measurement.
{"formula": "EuMg2Si2", "space_group": "I4/mmm", "property": "magnetic ground state among collinear orders", "method": {"name": "r²SCAN", "program": "dft", "known_error": "On compounds whose moments are Eu's in our tests, it told rightly whether a magnet has a net moment or is an antiferromagnet in 40 of 65, gave a net moment to 25 of the 51 antiferromagnets, and gave moments to all 6 that have no magnetic order. Its competing phases and elements may have used any of our builds. Put on one zero, their energies agreed within 0.13 meV per atom in nine of ten, but about one magnetic run in fifty ended in another state."}, "notes": ["The moments are spins alone, and a site's is that within a sphere whose radius is about 0.4 of its atom's shortest bond.", "The polarisation is averaged over about 0.1 eV.", "Eu's filled 4f levels lie too high, and can add states of one spin at the Fermi level, so the polarisation may be far too large.", "r²SCAN puts Eu's filled 4f levels too high, which narrows the gap of a compound of divalent Eu or closes it, and its volume can be 5% too small.", "r²SCAN can choose the wrong magnetic order in a metal."], "caution": "Some of these results are doubtful; see the notes after them.", "structure": {"cell": {"a": 4.375, "c": 11.231}, "sites": [["Eu", "2a", 0, 0, 0], ["Mg", "4d", 0, 0.5, 0.25], ["Si", "4e", 0, 0, 0.3937]], "relaxed_in": "r²SCAN", "starting_structure": "a calculated one from the Alexandria database"}, "values": {"magnetic_order": "ferromagnetic", "kind_of_order_is_decided_in_this_method": true, "net_moment_μB_per_formula_unit": 7.19, "magnetisation_T": 0.78, "site_moments_μB": {"Eu": 6.87}, "spin_polarisation_at_fermi_level_percent": 57, "list_of_orders": [{"order": "parallel spins", "energy_meV_per_magnetic_atom": 0}, {"order": "spins opposed in none of the Eu–Eu pairs at 4.37 Å and half at 6.41 Å", "energy_meV_per_magnetic_atom": 28}, {"order": "spins opposed in none of the Eu–Eu pairs at 4.37 Å and all at 6.41 Å", "energy_meV_per_magnetic_atom": 31}, {"order": "spins opposed in half of the Eu–Eu pairs at 4.37 Å and half at 6.41 Å", "energy_meV_per_magnetic_atom": 33}, {"order": "spins opposed in all of the Eu–Eu pairs at 4.37 Å and half at 6.41 Å", "energy_meV_per_magnetic_atom": 40}]}, "ground_state": {"method": "r²SCAN", "program": "dft", "energy_above_hull_meV_per_atom": 6}, "notes_on_the_results": {"notes": ["By their coarse meshes of k-points, the list's energies can be several meV off.", "Learned potentials relaxed some other structures of this formula and put them higher, and DFT didn't calculate them, so one may still be lower.", "This is the lowest state found from five collinear starts. The list's distances and energies, per Eu, are from rougher runs with fewer k-points, on the structure relaxed from parallel spins. With the two compared states relaxed and with the full k-points, the best other state (spins opposed in none of the pairs at 4.37 Å and all at 6.41 Å) lies 26 meV per Eu higher."]}}